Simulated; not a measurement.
{"formula": "CaRu2As2", "space_group": "I4/mmm", "property": "vacancy", "of": {"defect": "Ca vacancy", "charge": 0}, "method": {"name": "r²SCAN supercell, relaxed in a fixed cell", "program": "dft", "known_error": "In 25 pure metals the vacancy's energy was 0.3 eV from the measured one on average and up to 1.1 eV off; no alloy or metallic compound was checked, and of magnetic compounds only two oxides, whose O vacancies were 0.3 and 0.9 eV too high."}, "notes": ["It is in a supercell of 50 atoms that repeats every 9.3 Å.", "In the compound the chemical potential of Ca is at most its element's, and wherever it is lower, the vacancy costs less by as much."], "structure": {"cell": {"a": 4.179, "c": 10.365}, "sites": [["Ca", "2a", 0, 0, 0], ["Ru", "4d", 0, 0.5, 0.25], ["As", "4e", 0, 0, 0.3664]], "relaxed_in": "r²SCAN", "starting_structure": "a calculated one from the Materials Project"}, "values": {"formation_energy_with_its_atom_put_in_its_element_eV": 3.07, "the_same_with_no_atom_moved_eV": 3.14, "element_as": "fcc Ca (space group Fm-3m)", "change_of_net_moment_muB": 0.0}, "ground_state": {"method": "r²SCAN", "program": "dft", "energy_above_hull_meV_per_atom": 0, "magnetic_order": "none"}, "notes_on_the_results": {"notes": ["Relaxing moves the nearest atoms: 10 As by 0.02 Å inwards on average; 8 Ru by 0.04 Å outwards.", "A learned potential (PET-OMat) gave DFT its first guess, and found no other low minimum by pushing the atoms around this vacancy."]}, "run_times": {"this_property": ["The learned potential PET-OMat, relaxations of a supercell with a vacancy (49 atoms, 1 defect position): 21 s on 16 vCPUs (AMD EPYC).", "r²SCAN relaxation in a fixed cell, 2 runs (18 k-points, 4 steps): 28 s (50 atoms) and 30 s (49 atoms) on 16 vCPUs (AMD EPYC).", "r²SCAN single point, 4 runs (49 atoms): from 23 s (18 k-points) to 2.6 min (180 k-points) on 16 vCPUs (AMD EPYC), summing to 4.6 min.", "r²SCAN single point, 2 runs (5 atoms): 10 s (180 k-points) and 47 s (1,800 k-points) on 4 vCPUs (AMD EPYC).", "Together these used 99 vCPU-minutes.", "Its runs, timed or not, include those on the perfect crystal, but not any shared ones behind its element's energy."]}}